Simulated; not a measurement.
{"formula": "BaGaAlTe4", "space_group": "P4/nbm", "property": "point defect", "of": {"defect": "Te vacancy"}, "method": {"name": "HSE06 supercell at one k-point, with the atoms held where r²SCAN+rVV10 left them after a search in PBEsol, and corrected for its size", "program": "VASP 6.6.1, with our DFT code for the band gap and the permittivities, our DFT code for the step to the valence-band top, and pydefect 0.10.1 for the correction", "known_error": "Seven anion vacancies' levels were 0.5 eV from measured ones on average. Any check of this hybrid's levels against measurement, here or in the notes, used r²SCAN's step from the supercell's highest filled level to the valence-band top. None was repeated with the hybrid's own step, which is used here. That step is calculated in our DFT code, and is taken to be the same in VASP."}, "notes": ["Charges from +2 to 0 were calculated, in a supercell of 56 atoms whose images lie 13.4 Å apart. There, at one mean-value k-point, away from Γ, VASP relaxed eight defect structures with PBEsol, and then, with r²SCAN+rVV10, the best at each charge that the defect held. A relaxation stops, often at its first step in the second functional, once it is predicted to gain under 4 meV more in the first or 8 meV in the second, and that gain is counted. One that runs out of steps may have up to 50 meV left. The size correction (after Kumagai and Oba) uses a static permittivity of 9.3 to 11.8 by axis.", "Only the nearest neighbours are listed, so longer bonds may be left out.", "The remaining notes are on the crystal's structure and ground state.", "The gap in r²SCAN+rVV10 is typically 20 to 30% too narrow, by our tests.", "With spin–orbit coupling a gap in r²SCAN+rVV10 is usually too narrow, so it needn't be nearer the real one than the gap without."], "caution": "Some of these results are doubtful; see the notes after them.", "structure": {"origin_choice": 2, "cell": {"a": 8.511, "c": 6.724}, "sites": [["Ba", "2a", 0.25, 0.25, 0], ["Ga", "2c", 0.75, 0.25, 0], ["Al", "2d", 0.75, 0.25, 0.5], ["Te", "8m", 0.0812, 0.9188, 0.2525]], "relaxed_in": "r²SCAN+rVV10", "starting_structure": "a calculated one, made by putting other elements into a structure from the Materials Project or the Crystallography Open Database and relaxing it with the learned potential PET-OMat"}, "values": {"host_band_gap_eV": 1.67, "stable_charges": [2, 1, 0], "further_charges_may_be_stable": true, "transition_levels": [{"charges": "+2/+1", "above_valence_band_eV": 0.73, "below_conduction_band_eV": 0.94}, {"charges": "+1/0", "above_valence_band_eV": 0.82, "below_conduction_band_eV": 0.84}]}, "ground_state": {"method": "r²SCAN+rVV10", "program": "our DFT code", "energy_above_hull_meV_per_atom": 0, "magnetic_order": "none"}, "notes_on_the_results": {"notes": ["VASP then ran HSE06 on three of the defect's structures and on the perfect cell, with the atoms held. Those are the states that were stable in r²SCAN or might become so, and the hybrid hasn't tested any other charge. The valence-band top is the perfect cell's highest level, moved by HSE06's own step from its k-point to the true top, and the gap of 1.7 eV is HSE06's by our DFT code. These values leave out spin–orbit coupling, which narrows the ground state's gap by 0.25 eV. The step from the perfect cell's highest filled level to the valence-band top is 0.20 eV, by two HSE06 runs in our DFT code on r²SCAN+rVV10's structures: the perfect supercell at its one k-point, and the crystal's own cell on a k-mesh. Having only one k-point shifts that level, usually downwards through the exact exchange, and counting the step from it cancels that error.", "As the Fermi level rises through the gap, the defect's charge goes from +2 to +1, then 0. (+2/+1) lies 0.73 eV above the valence-band top and 0.94 eV below the conduction-band bottom. (+1/0) lies 0.82 eV above the valence-band top and 0.84 eV below the conduction-band bottom. No negative state was found to be stable in the gap.", "Counting from the valence-band top, the study from r²SCAN+rVV10's energies, in the same gap, has (+2/+1) at 0.62 eV; (+1/0) at 0.79 eV.", "At a charge of +2, one Al atom nearby moves 1.4 Å away from the site, and then has 4 Te at 2.57 to 2.83 Å and 1 Ga at 3.04 Å. At a charge of +1, with one unpaired electron and 44% of the atoms' spin on one Ga, one Al atom nearby moves 1.4 Å away from the site, and then has 4 Te at 2.55 to 2.83 Å and 1 Ga at 3.10 Å. At a charge of 0, one Al atom nearby moves 1.4 Å away from the site, and then has 4 Te at 2.52 to 2.88 Å.", "No run was made at a negative charge, since the search stops where PBEsol shows no level of the defect's own for more electrons, so such a state isn't ruled out.", "The charge +1 is stable by only 0.04 eV, which is within this method's error, so it may not be stable at all."]}, "run_times": {"this_property": ["Our DFT code, r²SCAN single point, 2 runs (14 atoms): 13 s (24 k-points) and 21 s (72 k-points) on 4 vCPUs (AMD EPYC).", "Our DFT code, r²SCAN single point with band energies (14 atoms, 24 k-points, bands at 34 k-points): 16 s on 16 vCPUs (AMD EPYC).", "Our DFT code, r²SCAN single point with band energies, 2 runs (14 atoms, 24 k-points): 19 s (bands at 11 k-points) and 19 s (bands at 8 k-points) on 4 vCPUs (AMD EPYC).", "Our DFT code, HSE06 single point with band energies (14 atoms, 36 k-points, bands at 1 k-point): 3.0 min on 16 vCPUs (AMD EPYC).", "Our DFT code, r²SCAN single point with band energies (14 atoms, 54 k-points, bands at 4 k-points): 16 s on 4 vCPUs (AMD EPYC).", "Our DFT code, r²SCAN DFPT Γ-point phonons, permittivity and Born charges with their ground state (14 atoms, 54 k-points, further k-points of its own for the field's response): 78 s on 16 vCPUs (AMD EPYC).", "pydefect, finite-size charge corrections, 8 runs: 2 to 3 s each on 4 vCPUs (AMD EPYC), summing to 19 s.", "Our DFT code, HSE06 single point of the perfect supercell for the step to the valence-band top (56 atoms, 1 k-point): 42 s on 16 vCPUs (Intel Xeon).", "Our DFT code, HSE06 single point with band edges for the step to the valence-band top (14 atoms, 36 k-points): 47 s on 16 vCPUs (Intel Xeon).", "Its runs, timed or not, include those on the perfect crystal, and the semilocal search for the defect's structures."]}}